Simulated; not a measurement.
{"formula": "CeOsSi3", "space_group": "I4mm", "property": "magnetic ground state among collinear orders", "method": {"name": "r²SCAN", "program": "dft", "known_error": "On compounds of Ce, Yb and the actinides in our tests, it told rightly whether a magnet has a net moment or is an antiferromagnet in 29 of 41, and gave moments to 30 of 43 that have no magnetic order."}, "notes": ["The moments are spins alone, and a site's is that within a sphere whose radius is about 0.4 of its atom's shortest bond.", "The values with spin–orbit coupling rest on a further run, with no atom moved and the spins started along c. All the others leave it out. A small change in Ce's spin doesn't show that the coupling matters little.", "r²SCAN leaves the 4f electron of trivalent Ce at the Fermi level, which can make an insulator a metal. A partly filled 4f shell has several states in r²SCAN, and a calculation can end in one that is up to 0.1 eV per atom above the lowest.", "r²SCAN can give a metal moments that are too large, or that the real one lacks, and can choose the wrong order.", "The moment on Ce is the spin alone, without the orbital moment, which opposes the spin and is usually larger."], "caution": "Some of these results are doubtful; see the notes after them.", "values": {"magnetic_order": "antiferromagnetic", "kind_of_order_is_decided_in_this_method": false, "net_moment_μB_per_formula_unit": 0.0, "site_moments_μB": {"Ce": [0.67, -0.67]}, "with_spin_orbit": {"sizes_of_spin_moments_μB": {"Ce": 0.62}}, "without_it_on_the_same_k_points": {"sizes_of_spin_moments_μB": {"Ce": 0.67}}, "list_of_orders": [{"order": "the ground state's order (spins opposed in none of the Ce–Ce pairs at 4.21 Å and all at 5.81 Å)", "energy_meV_per_magnetic_atom": -3.2}, {"order": "parallel spins", "energy_meV_per_magnetic_atom": 0}, {"order": "spins opposed in half of the Ce–Ce pairs at 4.21 Å and half at 5.81 Å", "energy_meV_per_magnetic_atom": 2.8}, {"order": "spins opposed in all of the Ce–Ce pairs at 4.21 Å and half at 5.81 Å", "energy_meV_per_magnetic_atom": 3.2}]}, "structure": {"cell": {"a": 4.211, "c": 9.985}, "sites": [["Ce", "2a", 0, 0, 0], ["Os", "2a", 0, 0, 0.3391], ["Si", "2a", 0, 0, 0.5734], ["Si", "4b", 0, 0.5, 0.2314]], "relaxed_in": "r²SCAN", "starting_structure": "a calculated one from the Materials Project"}, "measured": ["Measurements find no magnetic order (quoted by Kimura and Bonalde, arXiv:1201.1648, 2012)."], "ground_state": {"method": "r²SCAN", "program": "dft", "energy_above_hull_meV_per_atom": 0}, "notes_on_the_results": {"notes": ["By their coarse meshes of k-points, the list's energies can be several meV off.", "The magnetic order is undecided, since the lowest states are too close to rank with confidence. One of them has a net moment of 0.7 μB per formula unit, and the values are for another. Spins are parallel out to 4.21 Å, and opposed in all of the Ce–Ce pairs at 5.81 Å and in none at 5.96 Å. The spins form alternating (001) layers, 5.0 Å apart.", "This is the lowest state found from five collinear starts. The list's distances and energies, per Ce, are from rougher runs with fewer k-points, on the structure relaxed from parallel spins. With the full k-points, and relaxed only where that promised a gain, this state lies 2.9 meV per Ce below parallel spins. Relaxing this order promised next to no gain, so its structure is the one to which the parallel start relaxed. The list leaves out the state without moments, which lies at +47."]}}